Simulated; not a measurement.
{"formula": "W4O10(PO4)", "space_group": "P2_12_12_1", "property": "orbital make-up of the electronic states", "method": {"name": "r²SCAN+U (U = 3 eV on W), with Löwdin's projections of the states", "program": "our DFT code", "known_error": "In our tests on eleven compounds of Cr to Ni, VASP's U, which acts on other orbitals than our DFT code's, gave the d states 1 to 9 points more of the valence edge, in one made the lowest empty state another band's, and moved the d states' centre up by up to 0.4 eV and the anion's p down by up to 0.6 in the five where those were compared, while another choice of orbitals often changes a share by 10 to 60% of itself."}, "notes": ["Our DFT code projects the states on free atoms' orbitals, made orthogonal by Löwdin's method, and our own script averages over energy, so counts and shares are approximate.", "A shell's centre is the mean energy of the middle 80% of its filled states, over all its element's atoms, and its marks are the means around their 10% and 90% points. Its count includes its share of the bonds, so a formally empty shell has one too.", "What a shell has below the lowest energy that is counted, as in the 2s bands of N, O and F, is left out, so its count can be short.", "Energies are from the Fermi level, and states are counted down to −12 eV. A shell may have gaps between its marks, so its centre is a mean and needn't be a level. Weight in a distant band can pull a mark far out, and the centre too.", "The U lowers the filled states of the shell that it acts on and raises the empty ones, so these figures depend on its size.", "Densities of states are of both spins, and are converged to about 5%, except beside narrow peaks and in dips. Those at the Fermi level are averaged over about 0.1 eV, so beside a steep edge they take in its tail.", "The rest of the states lies in shells that aren't named, such as most elements' outer s, or in no orbital, as between the atoms. Most metals' empty p shells aren't projected on, so their neighbours' counts and shares take in part of that weight.", "These states are calculated without spin–orbit coupling, which would split W 5d.", "The remaining notes are on the crystal's structure and ground state.", "r²SCAN+U can choose the wrong magnetic order, or give one to a crystal that really has none."], "caution": "The crystal's structure or ground state is in some doubt; see the notes after the results.", "structure": {"cell": {"a": 5.315, "b": 6.577, "c": 29.828}, "sites": [["W", "4a", 0.2407, 0.07, 0.3723], ["W", "4a", 0.2431, 0.4123, 0.4745], ["W", "4a", 0.2448, 0.0924, 0.6783], ["W", "4a", 0.2465, 0.7572, 0.5752], ["P", "4a", 0.2339, 0.7152, 0.2866], ["O", "4a", 0.0191, 0.2627, 0.3385], ["O", "4a", 0.0225, 0.2751, 0.6553], ["O", "4a", 0.0218, 0.1117, 0.2084], ["O", "4a", 0.0273, 0.9392, 0.5486], ["O", "4a", 0.0285, 0.6055, 0.4445], ["O", "4a", 0.039, 0.1088, 0.8978], ["O", "4a", 0.0399, 0.7724, 0.0034], ["O", "4a", 0.0401, 0.4334, 0.1089], ["O", "4a", 0.0508, 0.4275, 0.7988], ["O", "4a", 0.2341, 0.2234, 0.7374], ["O", "4a", 0.2458, 0.9271, 0.6294], ["O", "4a", 0.2436, 0.5823, 0.5265], ["O", "4a", 0.2429, 0.2447, 0.4203], ["O", "4a", 0.256, 0.0923, 0.8154]], "relaxed_in": "r²SCAN+U (U = 3 eV on W)", "starting_structure": "a measured one from the Crystallography Open Database"}, "values": {"filled_shells": {"W 5d": {"electrons_per_atom": 3.0, "centre_eV": -6.49, "lower_mark_eV": -9.0, "upper_mark_eV": -3.1}, "P 3p": {"electrons_per_atom": 1.0, "centre_eV": -7.5, "lower_mark_eV": -9.2, "upper_mark_eV": -4.4}, "O 2p": {"electrons_per_atom": 4.9, "centre_eV": -5.03, "lower_mark_eV": -8.4, "upper_mark_eV": -2.8}}, "states_at_the_fermi_level_per_eV_per_atom": 0.064, "mean_states_per_eV_per_atom_in_ranges_from_the_fermi_level": {"−1.5 to 0 eV": 0.035, "−0.3 to 0 eV": 0.047, "0 to 0.3 eV": 0.13, "0 to 1.5 eV": 0.19}, "shares_at_the_fermi_level_percent": {"W 5d": 85, "O 2p": 13, "the rest": 2}, "states_at_the_fermi_level_per_eV_per_atom_of_its_element": {"W 5d": 0.26, "P 3p": 0.002, "O 2p": 0.012}}, "ground_state": {"method": "r²SCAN+U", "program": "our DFT code", "energy_above_hull_meV_per_atom": 0, "magnetic_order": "ferromagnetic", "kind_of_order_is_decided_in_this_method": false}, "notes_on_the_results": {"notes": ["Within 1.5 eV of the Fermi level the density of states, per eV and atom and averaged over about 0.1 eV, is highest (0.31) at the upper end of that range. Unaveraged, it is under 0.002, as in a gap or a very light band, from about −2.16 to −0.96 eV.", "The remaining notes are on the crystal's structure and ground state.", "The magnetic order is undecided, since the lowest states are too close to rank with confidence.", "The electrons with a U may settle in several states, and this is the lowest that a search found in this cell.", "The ground state's Fermi level lies about 1.0 eV above a gap of about 1.2 eV, with 4 electrons between them for every 76 atoms.", "The crystal comes out as a metal with its U, which suits insulators: a U favours moments, and an order of charges or orbitals that would open a gap can be missed."]}, "run_times": {"this_property": ["Our DFT code, r²SCAN+U single point with density of states (76 atoms, 126 k-points, 390-point k-mesh for the density of states, spin-polarised): 32 min on 32 vCPUs (Intel Xeon)."]}}